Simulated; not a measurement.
{"formula": "ZrRhZn", "space_group": "Cmcm", "property": "surface energy and work function", "of": {"face": "(0 1 0)", "terminations": ["2 Zn, with Rh at 0.91 Å beneath it as cut", "Rh, with Zr at 1.02 Å beneath it as cut"]}, "method": {"name": "r²SCAN on a slab", "program": "dft", "known_error": "In our r²SCAN tests, work functions were 0.2 eV too low on average and up to 0.7 (37 faces of 16 crystals), and five elements' mean surface energies within 21% of measurement; compounds' are untested."}, "notes": ["The surface stress is rough: in our test on one face of a metal, it went from 0.8 to 1.9 N/m with the mesh and the thickness.", "The cut breaks 27.2 Zr–Zn (2.95 to 3.14 Å), 18.1 Rh–Zn (2.64 Å) and 9.1 Zr–Rh (2.83 Å) bonds per nm², for the two new faces together.", "The slab's two sides differ, so its energy and stress are their means, and any pair of numbers is in the order of the terminations.", "The slab is bare and stoichiometric. A learned potential (PET-OMat) chose its cut and starting positions, from which r²SCAN relaxed it, with its middle held. A reconstruction may have been missed, and no other thickness was tried."], "structure": {"cell": {"a": 4.224, "b": 9.14, "c": 5.219}, "sites": [["Zr", "4c", 0, 0.2897, 0.25], ["Rh", "4c", 0, 0.5992, 0.25], ["Zn", "4a", 0, 0, 0]], "relaxed_in": "r²SCAN", "starting_structure": "a calculated one, made by putting other elements into a structure from the Materials Project or the Crystallography Open Database and relaxing it with the learned potential PET-OMat", "slab": {"atoms": 18, "thickness_A": 13.7, "surface_cell": {"a": 4.22, "b": 5.22, "gamma": 90.0}}}, "values": {"mean_surface_energy_J_per_m2": 1.74, "work_function_eV": [4.17, 3.83], "mean_tensile_surface_stress_averaged_over_directions_N_per_m": 1.8, "outer_atoms_move_out_from_slab_middle_A": [{"Zn": -0.11}, {"Rh": -0.18}]}, "ground_state": {"method": "r²SCAN", "program": "dft", "energy_above_hull_meV_per_atom": 0, "magnetic_order": "none"}, "notes_on_the_results": {"notes": ["Another cut of this face gives 1.8 J/m²."]}, "run_times": {"this_property": ["The learned potential PET-OMat, first guess at the structure, which DFT may not use (6 atoms): 10 s on 4 vCPUs (AMD EPYC).", "The learned potential PET-OMat, screening and relaxations of candidate slabs, 3 runs (at most 112 atoms): from 24 s (1 face) to 4.5 min (13 faces) on 16 vCPUs, summing to 5.4 min.", "r²SCAN relaxation in a fixed cell (30 atoms, 35 k-points, cell with vacuum, 5 steps): 70 s on 4 vCPUs (AMD EPYC 9R45).", "r²SCAN relaxation in a fixed cell, 4 runs (cell with vacuum): from 28 s (18 atoms, 63 k-points, 4 steps) to 65 s (18 atoms, 81 k-points, 6 steps) on 16 vCPUs, summing to 3.0 min.", "r²SCAN single point, 3 runs: from 38 s (6 atoms, 2,079 k-points) to 2.4 min (30 atoms, 77 k-points, cell with vacuum) on 4 vCPUs (Intel Xeon), summing to 4.4 min.", "r²SCAN single point, 7 runs: from 8 s (6 atoms, 13×13×13 k-mesh) to 49 s (36 atoms, 78 k-points, cell with vacuum) on 16 vCPUs (AMD EPYC), summing to 3.5 min.", "Together these used 3.6 vCPU-hours.", "These runs were for 5 cuts of its faces together."]}}